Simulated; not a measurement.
{"formula": "Rh", "space_group": "Fm-3m", "property": "dilute substitutional solute", "of": {"solute": "Si"}, "method": {"name": "r²SCAN supercell, relaxed in a fixed cell and corrected for its strain", "program": "dft", "known_error": "In pure non-magnetic metals, plain r²SCAN missed 22 measured heats of solution by 0.13 eV on average and up to 0.5, 32 changes of volume by 0.6 Å³ and up to 3.8, with transition metals' the worst, and 18 bindings with a vacancy by 0.07 eV and up to 0.2, and all three heats at saturation were 0.3 to 0.7 eV too high."}, "notes": ["One atom of Si took the place of one of Rh in a supercell of 48 atoms that repeats every 9.3 Å, and the atoms were relaxed in the fixed cell.", "No site between the atoms was calculated. Each relaxation kept its starting symmetry, so a lower form with less would have been missed. Zero-point motion and the entropy of vibrations are left out."], "values": {"replaces": "Rh", "heat_of_solution_from_its_element_eV": -1.45, "heat_of_solution_at_saturation_eV": 0.79, "change_of_volume_Å3_per_solute_atom": -1.8, "strongest_binding_with_a_neighbouring_vacancy_eV": 0.03}, "structure": {"cell": {"a": 3.8}, "sites": [["Rh", "4a", 0, 0, 0]], "relaxed_in": "r²SCAN", "starting_structure": "a measured one from the Crystallography Open Database"}, "ground_state": {"method": "r²SCAN", "program": "dft", "energy_above_hull_meV_per_atom": 0, "magnetic_order": "none"}, "notes_on_the_results": {"notes": ["Its heat of solution is −1.45 eV, counted from Si (space group Fd-3m), so dissolving it gives off heat. At saturation the heat is 0.79 eV, with a chemical potential, counted from the element at 0 K, of −2.25 eV for Si, in equilibrium with solid Rh₂Si from the Materials Project. The higher that is, the less dissolves.", "Relaxing moves the nearest atoms: 12 Rh by 0.03 Å inwards on average. By the cell's stress and the host's bulk modulus, each atom of Si would shrink the crystal by 1.8 Å³, or 13% of a mean atom's volume. No moment was put on the solute.", "Its binding energy with a vacancy of Rh at 2.69 Å is 0.03 eV, so they attract. There the Si moves 0.03 Å towards the empty site. That is counted from the solute and the vacancy in cells of their own, with every cell corrected for its strain."]}, "run_times": {"this_property": ["Choice of a supercell: 4 s on 16 vCPUs (AMD EPYC).", "r²SCAN single point, 3 runs (1 atom, 12,096 k-points): 37 to 44 s each on 4 vCPUs (AMD EPYC), summing to 2.0 min.", "r²SCAN single point, 6 runs: from 55 s (48 atoms, 3×3×3 k-mesh, spin-polarised) to 5.1 min (47 atoms, 252 k-points) on 16 vCPUs (AMD EPYC), summing to 15 min.", "r²SCAN relaxation in a fixed cell, 6 runs (3×3×3 k-mesh): from 27 s (48 atoms, 4 steps) to 62 s (47 atoms, 5 steps) on 16 vCPUs (AMD EPYC), summing to 4.2 min.", "Together these used 5.2 vCPU-hours.", "Its runs, timed or not, include those on the perfect crystal, but not any shared ones behind its elements' energies and its competing phases."]}}